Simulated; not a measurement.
{"formula": "YbPtZn", "space_group": "Pnma", "property": "Bader charges", "method": {"name": "r²SCAN, with Bader's analysis of the density", "program": "our DFT code", "known_error": "In our tests on over 100 crystals, our DFT code's and VASP's mean charges of an element differed by 0.01 e in the median, and by about 0.3 e at most, in perchlorates, where our DFT code's match a calculation with all the electrons."}, "notes": ["A Bader charge is not an oxidation state: in a salt it's usually smaller, and in an alloy it also counts how the atoms share the space.", "Our own script averages the atoms' charges, and gives any maximum of the density on a bond between two like atoms of a non-metal or metalloid to those atoms.", "Electrons between the atoms, as in an electride, count as an atom's unless the density has a maximum there.", "The values leave out spin–orbit coupling.", "The remaining notes are on the crystal's structure and ground state.", "r²SCAN binds trivalent Yb too weakly, by about 0.6 eV for each Yb atom beyond its usual error, and divalent YbCl₂ by 0.4, in our tests against measurement. It also puts Yb's filled 4f levels too high, which narrows the gap of a compound of divalent Yb or closes it."], "caution": "The crystal's structure or ground state is in some doubt; see the notes after the results.", "values": {"mean_charges_e": {"Yb": 1.43, "Pt": -1.59, "Zn": 0.16}, "mean_basin_volumes_Å3": {"Yb": 15.6, "Pt": 26.7, "Zn": 14.9}}, "structure": {"cell": {"a": 6.936, "b": 4.197, "c": 7.872}, "sites": [["Yb", "4c", 0.0243, 0.25, 0.1879], ["Pt", "4c", 0.2716, 0.25, 0.8862], ["Zn", "4c", 0.1522, 0.25, 0.5704]], "relaxed_in": "r²SCAN", "starting_structure": "a calculated one from the Materials Project"}, "ground_state": {"method": "r²SCAN", "program": "our DFT code", "energy_above_hull_meV_per_atom": 0, "magnetic_order": "none"}, "notes_on_the_results": {"notes": ["The remaining notes are on the crystal's structure and ground state.", "Spin–orbit coupling takes the ground state's density of states at the Fermi level from 0.65 to 1.42 per eV per atom. So large a change may come from a sharp peak, and is then unreliable."]}, "run_times": {"this_property": ["Our DFT code, r²SCAN single point with Bader charges (12 atoms, 400 k-points): 27 s on 16 vCPUs (AMD EPYC)."]}}